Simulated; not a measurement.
{"formula": "CrPd2Cu2", "space_group": "C2/m", "property": "relaxed structure and formation energy", "method": {"name": "r²SCAN", "program": "dft", "known_error": "On magnetic metals in our tests, it missed measured formation enthalpies by 0.08 eV per atom and volumes by 2% on average. Its competing phases and elements may have used any of our builds. Put on one zero, their energies agreed within 0.13 meV per atom in nine of ten, but about one magnetic run in fifty ended in another state."}, "notes": ["A learned potential took the relaxation's first steps, and DFT finished it. No distortion of lower symmetry was looked for, except any that an order of spins or orbitals brings, so the crystal may be unstable against one.", "The hull is built from a list of measured and predicted phases of these elements, in the same method. Most of those were relaxed by a learned potential and then loosely by DFT, which in a few left the potential's cell as it was.", "In our tests the cohesive energies of 22 transition metals missed by 0.4 eV per atom on average, and a compound carries its elements' errors in proportion.", "The states at the Fermi level are averaged over about 0.1 eV.", "The formation energy is relative to antiferromagnetic bcc Cr, fcc Pd (ferromagnetic in r²SCAN, unlike the real metal; the moments lower that metal by about 10 meV per Pd atom) and fcc Cu.", "Our list of phases has no other structure of this formula, so none was compared.", "r²SCAN puts the magnetic metals Cr, Fe and Co too low in energy beside many of their compounds, so one that has been made can seem unstable, most of all where that element is among its competing phases. In our tests, the formation energies of CoSb, Co₂P, Zr₂Co, HfCo₂, FeGe, FeSi and Cr₃Si lay about 0.1 to 0.2 eV per atom above measured ones, but those of Pt's alloys with Cr or Fe (CrPt₃, FePt, FePt₃ and Fe₃Pt) lay about as far below.", "r²SCAN can give a metal moments that are too large, or that the real one lacks, and can choose the wrong order."], "caution": "Some of these results are doubtful; see the notes after them.", "structure": {"cell": {"a": 8.373, "b": 3.793, "c": 5.952, "beta": 134.15}, "sites": [["Cr", "2a", 0, 0, 0], ["Pd", "4i", 0.409, 0, 0.2037], ["Cu", "4i", 0.1954, 0, 0.5944]], "relaxed_in": "r²SCAN", "before_relaxation": {"source": "a calculated one from the Alexandria database", "space_group": "C2/m", "cell": {"a": 8.428, "b": 3.835, "c": 5.988, "beta": 133.85}, "sites": [["Cr", "2a", 0, 0, 0], ["Pd", "4i", 0.4081, 0, 0.2016], ["Cu", "4i", 0.195, 0, 0.5942]]}}, "values": {"formation_energy_eV_per_atom": -0.085, "energy_above_hull_meV_per_atom": 41, "cohesive_energy_eV_per_atom": 3.98, "band_gap_eV": 0.0, "states_at_fermi_level_per_eV_per_atom": 0.41, "unenhanced_sommerfeld_coefficient_mJ_per_K2_per_mol_of_atoms": 0.98, "density_g_per_cm3": 9.6, "volume_Å3_per_atom": 13.56, "magnetic_order": "antiferromagnetic", "kind_of_order_is_decided_in_this_method": true, "net_moment_μB_per_formula_unit": 0.0, "dimensions_of_bonding": 3, "is_polar": false, "nearest_neighbours_Å": {"Cu–Cu": 2.62, "Pd–Cu": 2.62, "Cr–Pd": 2.63}, "neighbours": {"Cr": "6 Pd (4 at 2.63 and 2 at 2.72 Å) and 6 Cu (2 at 2.67 and 4 at 2.71 Å) [cuboctahedron]", "Pd": "6 Cu (1 at 2.62, 2 at 2.64 and 3 at 2.70 Å), 3 Cr (2 at 2.63 and 1 at 2.72 Å) and 3 Pd (1 at 2.70 and 2 at 2.75 Å) [cuboctahedron]", "Cu": "3 Cu (1 at 2.62 and 2 at 2.67 Å), 6 Pd (1 at 2.62, 2 at 2.64 and 3 at 2.70 Å) and 3 Cr (1 at 2.67 and 2 at 2.71 Å) [cuboctahedron]"}, "shortest_distances_of_other_pairs_Å": {"Cr–Cr": 3.79}, "lowest_mixture_of_other_formulas": [{"formula": "CrPd", "space_group": "P4/mmm", "share_of_atoms": 0.4, "formation_energy_eV_per_atom": -0.149, "structure_is_by_analogy": true}, {"formula": "PdCu3", "space_group": "P4/mmm", "share_of_atoms": 0.32, "formation_energy_eV_per_atom": -0.102, "structure_is_from": "the Materials Project"}, {"formula": "Pd3Cu4", "space_group": "R-3", "share_of_atoms": 0.28, "formation_energy_eV_per_atom": -0.121, "structure_is_from": "Alexandria"}], "energy_above_that_mixture_meV_per_atom": 41}, "notes_on_the_results": {"notes": ["A non-collinear magnetic order, of which none was calculated, is likely to be lower."]}, "run_times": {"relaxation_and_ground_state": ["The learned potential PET-OMat, first guess at the structure, which DFT may not use (5 atoms): 8 s on 4 vCPUs (Intel Xeon).", "r²SCAN single point, 3 runs (5 atoms, spin-polarised): from 11 s (144 k-points) to 29 s (768 k-points, light settings) on 4 vCPUs (Intel Xeon), summing to 64 s.", "r²SCAN single point, 11 runs (spin-polarised): from 11 s (10 atoms, 320 k-points, light settings) to 43 s (20 atoms, 192 k-points, light settings) on 16 vCPUs, summing to 4.0 min.", "r²SCAN relaxation, 3 runs (spin-polarised): from 13 s (5 atoms, 600 k-points, 6 steps) to 38 s (20 atoms, 180 k-points, 6 steps) on 16 vCPUs (AMD EPYC), summing to 69 s.", "r²SCAN single point with band energies (20 atoms, 360 k-points, bands at 216 k-points, spin-polarised): 1.9 min on 16 vCPUs (Intel Xeon).", "Together these used 1.9 vCPU-hours."]}}